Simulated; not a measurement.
{"formula": "Nd3Si2O8Cl", "space_group": "C2/c", "property": "refractive index and optical absorption", "method": {"name": "r²SCAN by independent particles, moved to HSE06's gap, without excitons, local fields, phonons or spin–orbit coupling", "program": "our DFT code"}, "notes": ["The 4f electrons of Nd are held in the core, so every transition from or to them is missing, and the real crystal can absorb light below these onsets.", "The onsets share the error of HSE06's gap. In our tests on 19 crystals other than halides to which it gave over 6 eV, HSE06 missed the measured gap, mostly an edge of absorption, by 0.65 eV on average, and was usually too narrow.", "The remaining notes are on the crystal's structure and ground state.", "Nd is calculated as trivalent, with its 4f electrons held in the core, so their moment and levels are left out. Its PAW file is pslibrary's, regenerated with an added f projector that was set by agreement with VASP.", "The gap in r²SCAN is usually too narrow, but the 4f levels that are left out, above all Pr's and Tb's, can really lie inside a wide gap, and make the real one narrower still."], "values": {"refractive_index_at_long_wavelengths": 1.84, "electronic_permittivity": 3.39, "refractive_index_at_589_nm": 1.86, "refractive_index_at_589_nm_by_polarisation": {"at 40° from c": 1.85, "along b": 1.86, "at 31° from a": 1.88}, "birefringence_at_long_wavelengths": 0.028, "birefringence_at_589_nm": 0.03, "abbe_number": 54, "onset_of_direct_absorption_at_1_per_μm_eV": 7.15, "onset_above_band_gap_eV": 0.3, "onset_of_direct_absorption_at_10_per_μm_eV": 7.46, "direct_absorption_at_589_nm_per_μm": 0, "efficiency_of_an_ideal_solar_cell_0.5_μm_thick_by_direct_absorption_percent": 0.0}, "structure": {"cell": {"a": 14.138, "b": 6.423, "c": 8.778, "beta": 98.27}, "sites": [["Nd", "4e", 0, 0.0729, 0.25], ["Nd", "8f", 0.1861, 0.394, 0.672], ["Si", "8f", 0.1583, 0.0536, 0.0259], ["O", "8f", 0.0773, 0.1265, 0.5334], ["O", "8f", 0.1452, 0.2375, 0.1464], ["O", "8f", 0.1541, 0.1127, 0.8458], ["O", "8f", 0.238, 0.4416, 0.419], ["Cl", "4e", 0, 0.5234, 0.25]], "relaxed_in": "r²SCAN", "starting_structure": "a measured one from the Crystallography Open Database"}, "ground_state": {"method": "r²SCAN", "program": "our DFT code", "energy_above_hull_meV_per_atom": 0, "magnetic_order_without_4f_moments": "none"}, "notes_on_the_results": {"notes": ["Every transition is moved up by 1.04 eV, which makes the least direct gap 6.85 eV, as in HSE06. That is also its band gap.", "The transition across r²SCAN's least direct gap, at Γ, is forbidden or nearly so: its Kane energy 2|p|²/m is under 0.01 eV. The first transition at that point whose mean Kane energy is 1 eV or more lies 0.62 eV higher.", "Some polarisation reaches 1 per μm at 7.09 eV, and at 7.34 eV all of them do, a spread of 0.25 eV. The first polarisation lies along b and the last at 11° from c, 90° apart.", "Up to 14 eV, the mean ε₂, smoothed by 0.1 eV, has a peak of 6.2 at 9.6 eV."], "on_the_method": {"known_error": "We have no test with 4f electrons held in the core, and in our tests on 54 other crystals with direct gaps over 1.2 eV, it missed the refractive index measured below the gap by 3% on average."}}, "run_times": {"this_property": ["Our DFT code, HSE06 single point with band energies (28 atoms, 18 k-points, bands at 5 k-points): 4.2 min on 16 vCPUs (AMD EPYC).", "Our DFT code, r²SCAN single point with independent-particle optics, 2 runs (28 atoms, 50 k-points): 16 s (1 k-point for the optics, 88 empty bands) and 3.7 min (120 empty bands, k·p interpolation between the k-points) on 16 vCPUs (AMD EPYC).", "Together these used 2.2 vCPU-hours."]}}